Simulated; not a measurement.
{"formula": "CuFe2S3", "space_group": "Pnma", "property": "relaxed structure and ground state", "method": {"name": "r²SCAN+D4", "program": "dft", "in_general": "The crystal is relaxed with density functional theory in a plane-wave PAW code, using r²SCAN+D4, with spin. That is r²SCAN, a meta-GGA functional, with the D4 correction for dispersion forces. DFT starts from a learned potential's guess (PET-MAD or PET-OMat) where that lies near the starting structure, and from the starting structure too where the guess goes far. A few collinear magnetic orders are tried wherever a moment survives, and the relaxation keeps the starting symmetry unless such an order lowers it. All this is at 0 K, for perfectly ordered crystals, without zero-point energy, spin–orbit coupling or a Hubbard U. D4 adds an attraction between pairs of atoms, whose strength goes by their elements, their numbers of neighbours and their estimated charges, and a term for triples. For many elements the pairs' strength can change abruptly with the number of neighbours, which put steps of up to 40 meV per atom in the energies of their measured crystals as we scaled the cells. Such steps turned up with Be, Na, Mg, K, Ca, Cr, Mn, Fe, Co, Ni, Rb, Sr, Tc, Ru, Pd, In, Sn, Cs, Ba, Eu, Re, Os, Tl and Pb, though seldom with some of them. Smaller ones, of up to about 7 meV per atom, also turned up with some of the other elements, most often Mo and W."}, "notes": ["The dispersion term of r²SCAN+D4 can change abruptly with an atom's number of neighbours. As we scaled measured crystals' cells, this put steps of up to 39 meV per atom in the energies of some with Fe. We didn't check this crystal or its elements' references for such a step. One could make its cell and energy wrong."], "values": {"volume_Å3_per_atom": 18.09, "density_g_per_cm3": 4.15, "formation_energy_eV_per_atom": -0.578, "band_gap_eV": 0.78, "least_direct_gap_eV": 0.81, "magnetic_order": "antiferromagnetic", "net_spin_moment_μB_per_formula_unit": 0.0, "largest_atomic_spin_moment_μB": 3.21}, "structure": {"cell": {"a": 6.19, "b": 10.97, "c": 6.395}, "sites": [["Cu", "4c", 0.1172, 0.25, 0.0807], ["Fe", "8d", 0.1307, 0.0859, 0.5835], ["S", "4c", 0.2525, 0.25, 0.4098], ["S", "8d", 0.2383, 0.5851, 0.4113]], "relaxed_in": "r²SCAN+D4", "starting_structure": "a measured one from the Crystallography Open Database", "before_relaxation": {"space_group": "Pnma", "cell": {"a": 6.22, "b": 11.1, "c": 6.46}, "sites": [["Cu", "4c", 0.1227, 0.25, 0.0836], ["Fe", "8d", 0.1366, 0.0871, 0.5852], ["S", "4c", 0.2577, 0.25, 0.4143], ["S", "8d", 0.233, 0.5846, 0.4116]]}}, "measured": ["Measured at an unlisted temperature: a = 6.220 Å, b = 11.100 Å and c = 6.460 Å (McCammon et al., American Mineralogist 77, 937, 1992; COD 9001495). The relaxed volume is 2.6% smaller. In the measured cell, the relaxed fractional coordinates put every atom within 0.05 Å of its measured place."], "notes_on_the_results": {"notes": ["Relaxed CuFe₂S₃: space group Pnma, 24 atoms in the primitive cell, 18.09 Å³ per atom, 4.15 g/cm³", "Neighbours: Cu has 4 S (1 at 2.26, 1 at 2.27 and 2 at 2.29 Å) [CuS₄ tetrahedron, angles 104 to 114°]. Fe has 4 S (2 at 2.25, 1 at 2.27 and 1 at 2.28 Å) and 1 Fe at 2.70 Å [FeS₄ tetrahedron]. S1 has 2 Fe at 2.25 Å and 2 Cu at 2.26 and 2.27 Å. S2 has 3 Fe (1 at 2.25, 1 at 2.27 and 1 at 2.28 Å) and 1 Cu at 2.29 Å. The shortest Cu–Fe distance is 3.65 Å and Cu–Cu 3.78 Å.", "Formation energy: −0.578 eV per atom, from fcc Cu (space group Fm-3m), ferromagnetic bcc Fe (space group Im-3m) and orthorhombic S₈ (space group Fddd).", "Magnetism: antiferromagnetic, with no net moment. Spins are parallel out to 2.70 Å, and opposed in all of the Fe–Fe pairs at 3.60 Å and in all at 3.76 Å. The moments within atomic spheres, whose radii are about 0.4 of each atom's shortest bond and so grow with it, are Fe ±3.21, S2 ±0.04 μB.", "This is the lowest state found from 36 collinear starts. On the structure relaxed from parallel spins, rougher runs with fewer k-points give the states these energies in meV per Fe, by the share of Fe–Fe pairs that are opposed: this order (none at 2.74 Å, all at 3.67 Å and all at 3.76 Å), −357; none at 2.74 Å, none at 3.67 Å and all at 3.76 Å, −273; 1/4 at 2.74 Å, 3/4 at 3.67 Å and 3/4 at 3.76 Å, −263; half at 2.74 Å, half at 3.67 Å and half at 3.76 Å, −233; all at 2.74 Å, all at 3.67 Å and none at 3.76 Å, −170; parallel, 0. With each relaxed and with the full k-points, this state lies 393 meV per Fe below parallel spins. The list leaves out further states, from −232 up. In the list, the states at −170 and 0 are metals.", "Band gap (r²SCAN+D4): 0.78 eV, indirect, from a point near k = (0, 0.08, 0.33) to the zone-boundary point k = (0.5, 0, 0.5). The least direct gap is 0.81 eV, at the zone-boundary point k = (0, 0.5, 0.5). Here k is in the reciprocal axes of the conventional cell."]}, "run_times": {"this_calculation": ["r²SCAN+D4 single point, 2 runs (24 atoms): 12 s (72 k-points, light settings) and 43 s (24 k-points, spin-polarised) on 4 vCPUs.", "r²SCAN+D4 single point, 35 runs (spin-polarised): from 13 s (24 atoms, 80 k-points, light settings) to 2.5 min (24 atoms, 72 k-points, light settings) on 16 vCPUs, summing to 31 min.", "r²SCAN+D4 relaxation, 3 runs (24 atoms, spin-polarised): from 25 s (48 k-points, 6 steps) to 1.9 min (90 k-points, 7 steps) on 16 vCPUs (Intel Xeon), summing to 2.8 min.", "r²SCAN+D4 single point, 3 runs (24 atoms, 72 k-points, spin-polarised, light settings): 51 to 99 s each on 16 vCPUs, summing to 3.8 min.", "r²SCAN+D4 single point with band energies, 3 runs (24 atoms, 90 k-points, spin-polarised): from 41 s (bands at 80 k-points) to 75 s (bands at 119 k-points) on 16 vCPUs, summing to 2.8 min.", "Together these used 11 vCPU-hours."]}}